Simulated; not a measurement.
{"formula": "PtTi3Te6", "space_group": "R-3", "property": "optical response and colour of a metal", "method": {"name": "r²SCAN", "program": "dft", "known_error": "In our tests on 21 metals, its reflectance near 633 nm missed the measured one by 4 percentage points in the median, but by 19 to 28 in copper, TiN and AuAl₂, and in an earlier test by 38 in VN."}, "notes": ["The spectrum is that of independent particles, without local fields or spin–orbit coupling. The free electrons' damping isn't calculated, but taken as 0.1 eV. The transitions between bands are smeared by 0.1 eV, and their lifetimes, which would smooth peaks and dips, are left out.", "A reflectance is a flat surface's at normal incidence, and the colour is that of its mirror reflection in daylight. They and ε are means over polarisations. The film is free-standing and has that mean ε, and the sunlight is AM1.5G. The sphere is far smaller than the wavelength, and a value for a range is a mean over photon energy.", "The lowest plasmon is taken as the first energy at which ε₁ rises through zero with an ε₂ under 2, or under 5 if that zero is sharp. The strongest peak of energy loss can lie far higher. Over 8 eV ε₁ often grazes zero, so the plasmon can be many eV wide, and another zero could have counted. Its energy hasn't been tested against measurement."], "values": {"unscreened_plasma_energy_of_free_electrons_eV": 2.29, "least_unscreened_plasma_energy_over_polarisations_eV": 2.18, "polarisation_of_plasmon_and_onset": "none, as they are those of the mean ε", "lowest_plasmon_eV": 17.89, "interband_onset_eV": null, "reflectance_percent": {"450 nm": 41, "550 nm": 43, "633 nm": 43, "650 nm": 43}, "permittivity_at_633_nm": {"ε1": 3.7, "ε2": 13}, "interband_ε2": {"0.5 eV": 56, "0.75 eV": 39, "1 eV": 19, "1.25 eV": 16, "1.5 eV": 18, "2 eV": 13, "3 eV": 12, "5 eV": 8.3}, "colour_CIELAB": {"L*": 71, "a*": -1, "b*": 1, "C*": 2}, "sunlight_absorbed_by_an_opaque_piece_percent": 52, "daylight_through_a_10_nm_film_percent": 33, "width_of_hyperbolic_range_eV": 0.0, "absorption_of_a_small_sphere_in_water_um2_per_um3": {"400 to 700 nm": 16, "700 to 1350 nm": 7.1}, "mean_interband_ε2_from_800_to_2500_nm": 27}, "structure": {"cell": {"a": 6.683, "c": 19.469}, "sites": [["Pt", "3a", 0, 0, 0], ["Ti", "3b", 0, 0, 0.5], ["Ti", "6c", 0, 0, 0.1633], ["Te", "18f", 0.0015, 0.3432, 0.919]], "relaxed_in": "r²SCAN", "starting_structure": "a guess, made by putting other elements into a known structure and scaling its cell"}, "ground_state": {"method": "r²SCAN", "program": "dft", "energy_above_hull_meV_per_atom": 104, "magnetic_order": "none"}, "notes_on_the_results": {"notes": ["The free electrons' plasma energy is 2.29 eV (2.3 across c and 2.2 along c). The mean ε₁ first rises through zero at 0.27 eV, but with an ε₂ of 85 that is too damped to count as a plasmon. The lowest zero that is sharp, or has little loss, is the plasmon at 17.89 eV.", "The mean ε₂ of the transitions between bands is already over 1 at 0.3 eV, the lowest energy that is looked at, so no onset is given. A clear window, in which it stays under 1 just above the plasmon, is looked for only where the plasmon lies under 5 eV.", "At 633 nm, depending on the polarisation, it reflects 44% across c and 39% along c, a contrast of 5 points.", "The absorption of a small sphere of it in water has no strong, clear peak between 0.5 and 5 eV, but rises to 51 μm² per μm³ by 5 eV. The sphere's plasmon needs ε₁ near −3.5 and a small ε₂.", "From 6.79 eV to 7.90 eV, ε₁ is negative for one polarisation and positive for another, and that is the widest of several such stretches. But to count as hyperbolic it has to be larger in size than ε₂ in both, and no such range is 0.05 eV wide. Within that stretch it comes nearest at 7.01 eV, where ε is 0.73 + 3.9i across c and −0.81 + 4.2i along c."]}, "run_times": {"this_property": ["r²SCAN single point with independent-particle optics (10 atoms, 245 k-points, 166 bands, k·p interpolation between the k-points): 2.4 min on 4 vCPUs (AMD EPYC)."]}}